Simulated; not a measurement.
{"formula": "Rb3LaU2S6", "space_group": "C2/m", "property": "magnetic ground state among collinear orders", "method": {"name": "r²SCAN+rVV10", "program": "dft", "known_error": "On compounds of Ce, Yb and the actinides in our tests, it told rightly whether a magnet has a net moment or is an antiferromagnet in 29 of 41, and gave moments to 30 of 43 that have no magnetic order. Its competing phases and elements may have used any of our builds. Put on one zero, their energies agreed within 0.13 meV per atom in nine of ten, but about one magnetic run in fifty ended in another state."}, "notes": ["The moments are spins alone, and a site's is that within a sphere whose radius is about 0.4 of its atom's shortest bond.", "A partly filled 5f shell has several states in r²SCAN, and a calculation can end in one that is up to 0.1 eV per atom above the lowest, with another gap and another ranking of the magnetic orders.", "The moments on uranium are the spins alone, without the orbital moment, which opposes the spin and is usually as large or larger. The real moments on uranium, and their order, may be quite different, or they may vanish.", "r²SCAN puts the filled 5f levels of uranium too high and the empty ones too low, so the real gap may be much wider than r²SCAN's."], "caution": "Some of these results are doubtful; see the notes after them.", "structure": {"cell": {"a": 7.286, "b": 12.64, "c": 7.991, "beta": 107.79}, "sites": [["Rb", "2a", 0, 0, 0], ["Rb", "4g", 0, 0.335, 0], ["La", "2d", 0, 0.5, 0.5], ["U", "4h", 0, 0.1668, 0.5], ["S", "4i", 0.2251, 0, 0.698], ["S", "8j", 0.2365, 0.3298, 0.6994]], "relaxed_in": "r²SCAN+rVV10", "starting_structure": "a calculated one from the Alexandria database"}, "values": {"magnetic_order": "ferromagnetic", "net_moment_μB_per_formula_unit": 6.0, "magnetisation_T": 0.2, "site_moments_μB": {"La": 0.05, "U": 2.58}}, "ground_state": {"method": "r²SCAN+rVV10", "program": "dft", "energy_above_hull_meV_per_atom": 0}, "notes_on_the_results": {"notes": ["By their coarse meshes of k-points, the list's energies can be several meV off.", "This is the lowest state found from 13 collinear starts. The list's distances and energies, per U, are from rougher runs with fewer k-points, on the structure relaxed from parallel spins. With the full k-points, and relaxed only where that promised a gain, the best other state (spins opposed in 1/3 of the pairs at 4.21 Å and half at 7.99 Å) lies 8.3 meV per U higher. The list leaves out further states, from +17.6 up.", "Its bands and formation energy have no values with spin–orbit coupling, since the further runs for that didn't find the crystal's gap again, even without the coupling.", "The sizes of their spin moments in μB with the coupling, and in brackets without it, are: U 2.42 (2.58), net 5.77 (6.00) per formula unit."]}}